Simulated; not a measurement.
{"material": "amorphous SiO₂/largely crystalline HfO₂ with an oxide layer of 75% Be and 25% Ga", "family": "dipole layers between amorphous silica and largely crystalline hafnia", "design": {"dopant": "Ga", "codopant": "Be", "share": 75}, "added_cations_1e14_per_cm2": {"Be": 5.44, "Ga": 1.81}, "method": "Learned potentials made this structure. NEP89 quenched the two films, and PET-MAD relaxed them, and then, with every mass set to 25 u, melted the middle of the stack at 5000 K, held it at 3200 K for 4.5 ps, cooled it to 1400 K in 9 ps and then to 100 K, and relaxed it. r²SCAN at 500 eV (PAW, Γ point, dipole correction) then relaxed it for up to 12 steps, towards 0.12 eV/Å. Atoms tagged 0 stayed where the potentials put them, and those tagged 2 moved as one body. The undoped stacks' and crystalline oxides' values were calculated beforehand in the DFT code, with the same PAW files. A threshold shift is the vacuum step of a blank, which is the same stack with a layer of HfO₂, less this stack's.", "check_against_measurements": "This method missed its check: for six elements, differences between mean shifts were 0.32 V off, where 0.25 was allowed and predicting no change gives 0.44. That supports a large change's direction, and not its size. The other quantities are unchecked. No measured shift was compared for Be. No measured shift was compared for Ga.", "limits": "There is no silicon channel, gate metal or fixed charge, and the layer was put at the interface by hand. The potentials have no explicit long-range electrostatics. PET-MAD's energies favour large dipoles more than r²SCAN's do, so it probably exaggerates differences between layers. The slab's free faces can set its gap. The melt's height is fixed by an assumed volume for each oxide, which the added thickness mostly repeats.", "note": "This is one small glass. Its step scatters from glass to glass by 0.6 to 1.2 V, depending on the layer, so only the mean of many is a prediction. A state's shares are as the DFT code divides it among the atoms, and another division would give other shares.", "zero_of_the_shifts": "The blank only adds HfO₂ to HfO₂, which should shift nothing, yet its vacuum step lies 0.26 ± 0.05 V from that of the stack with no layer, for an unknown cause. So the zero of these shifts is unsure by about that much, and those from the blank were mostly more negative than the measured ones.", "threshold_shift_of_all_cells_V": {"mean": 0.144, "standard_error": 0.078, "cells": 127, "mean_from_the_stack_with_no_layer": 0.412}, "r2SCAN": {"vacuum_step_hafnia_less_silica_eV": -1.015, "slab_gap_eV": 4.052, "highest_filled_state_shares": {"O": 0.94, "Si": 0.0, "Hf": 0.06, "Be": 0.0, "Ga": 0.0}, "lowest_empty_state_shares": {"O": 0.5, "Si": 0.02, "Hf": 0.36, "Be": 0.01, "Ga": 0.12}, "threshold_shift_V": -0.374, "largest_force_left_eV_per_angstrom": 0.061, "dopants": {"Be": {"effective_coordination_number": 3.32, "oxygen_bond_angstrom": 1.603, "share_of_its_oxygens_on_Si": 0.59, "share_of_its_oxygens_on_Hf": 0.65}, "Ga": {"effective_coordination_number": 3.75, "oxygen_bond_angstrom": 1.832, "share_of_its_oxygens_on_Si": 0.38, "share_of_its_oxygens_on_Hf": 0.75}}, "Si_O_Si_bridges": 38, "oxygens_on_one_Si": 20, "O_O_bonds": 0}, "structure_from_the_learned_potentials": {"cell_angstrom": [10.5, 10.5, 28.0], "elements": "O O O Si O O Si Si O O O O O O Si O O Si Si O O O Si O O Si Si Si Si O O O Si Si O O O O O O O O O Si O Si O O O O O O Si Si Si O Si O Si O Si O O Si O Si Si O O O O O O O Hf O O O Hf O O O Hf O O O O Hf Hf Hf O Hf Hf Hf O Hf Hf O Hf O Hf Hf O O O Hf Hf O O O O O Hf O O O Hf O O O Hf Hf O Hf O Hf Hf O O O O O O O O O Hf O O O O O O O Be O Be Be O Be O Be O O Be O Ga O O Ga O", "tags": "00101011101100111000011000001111010101111000110011001100011111110000110021212221121112122211212111211121221221111212221222212111111222112222121211111111111111111", "positions_angstrom": [[1.993, 1.491, 8.918], [4.124, 2.274, 7.521], [10.036, 6.46, 14.27], [9.264, 4.665, 5.997], [0.414, 0.586, 14.072], [5.684, 2.677, 5.49], [4.792, 9.038, 9.282], [1.495, 10.064, 13.336], [7.964, 1.147, 10.123], [8.797, 4.752, 7.551], [7.796, 7.031, 10.178], [1.135, 5.726, 9.7], [2.145, 7.383, 7.981], [10.11, 0.345, 8.673], [7.211, 2.785, 13.513], [9.634, 7.884, 12.086], [5.674, 10.4, 13.145], [0.971, 0.713, 7.91], [4.201, 2.12, 5.915], [4.209, 0.537, 5.553], [8.827, 8.846, 6.006], [3.016, 10.411, 13.58], [8.642, 0.018, 9.241], [0.707, 1.694, 6.628], [6.186, 9.282, 5.986], [2.077, 8.446, 6.748], [9.853, 7.606, 6.316], [4.667, 9.713, 6.374], [5.651, 9.234, 12.031], [3.354, 9.021, 9.942], [8.771, 10.299, 16.658], [6.688, 4.957, 8.895], [0.854, 7.152, 8.946], [1.643, 3.802, 13.448], [7.365, 2.613, 7.62], [5.62, 2.684, 13.698], [4.688, 10.034, 7.962], [5.479, 7.536, 8.971], [3.164, 6.006, 11.357], [0.835, 8.319, 10.039], [4.579, 8.046, 12.248], [10.065, 7.369, 7.942], [2.804, 2.816, 5.342], [7.881, 3.848, 8.538], [5.748, 9.678, 10.467], [8.593, 2.382, 11.007], [1.689, 9.894, 7.353], [1.978, 3.761, 7.619], [8.794, 3.477, 9.802], [5.698, 5.912, 11.07], [3.549, 8.567, 6.073], [7.71, 10.076, 8.01], [4.558, 6.409, 12.082], [2.213, 4.89, 10.634], [2.926, 2.761, 8.488], [8.186, 3.61, 5.323], [1.425, 3.113, 6.234], [8.961, 9.338, 10.362], [5.382, 4.56, 17.863], [7.167, 8.601, 12.334], [6.38, 6.341, 9.69], [1.431, 4.206, 11.876], [7.408, 2.983, 11.913], [8.263, 8.12, 11.244], [9.304, 6.249, 5.58], [7.235, 2.443, 5.998], [7.643, 9.903, 6.399], [7.726, 0.898, 5.707], [9.844, 1.941, 11.877], [3.108, 3.746, 9.808], [0.268, 4.088, 5.663], [0.856, 7.983, 5.765], [8.199, 4.826, 22.624], [4.108, 4.244, 18.798], [1.655, 3.074, 22.248], [7.756, 4.083, 14.307], [8.197, 1.327, 22.62], [0.183, 10.075, 20.863], [9.57, 8.324, 21.149], [3.863, 1.389, 18.94], [9.23, 1.345, 19.013], [0.181, 3.076, 20.861], [5.019, 8.093, 16.97], [9.334, 8.156, 18.945], [9.257, 4.685, 19.055], [2.906, 10.082, 20.665], [1.228, 5.821, 18.573], [1.656, 10.075, 22.25], [1.656, 6.573, 22.244], [6.906, 6.574, 22.252], [8.486, 6.036, 16.699], [5.176, 1.299, 17.239], [4.322, 8.326, 21.146], [2.879, 9.914, 18.582], [2.95, 8.326, 22.616], [8.145, 10.038, 18.525], [7.955, 6.586, 18.476], [4.167, 8.371, 18.914], [6.902, 3.074, 22.249], [6.79, 0.995, 18.449], [8.022, 2.926, 18.495], [9.259, 4.802, 15.288], [0.507, 1.325, 22.676], [0.468, 8.02, 16.587], [2.95, 4.824, 22.614], [9.569, 1.325, 21.149], [0.006, 9.864, 15.801], [5.758, 8.328, 22.677], [5.432, 3.073, 20.858], [3.316, 7.248, 15.78], [6.609, 5.102, 18.776], [9.234, 3.334, 16.925], [7.228, 10.036, 14.585], [2.908, 6.576, 20.66], [9.021, 9.053, 14.454], [5.434, 6.576, 20.862], [4.317, 1.324, 21.149], [0.509, 4.827, 22.674], [5.091, 5.627, 16.646], [8.157, 10.075, 20.665], [6.905, 10.075, 22.248], [9.568, 4.825, 21.149], [8.2, 8.325, 22.622], [4.202, 1.43, 14.194], [0.509, 8.322, 22.675], [0.46, 4.203, 17.908], [1.333, 6.796, 15.21], [5.979, 0.838, 15.528], [4.943, 5.769, 13.499], [1.514, 0.312, 16.921], [6.199, 8.598, 15.481], [8.156, 6.575, 20.666], [0.184, 6.574, 20.855], [5.757, 4.824, 22.673], [1.41, 8.839, 19.021], [1.883, 2.808, 17.986], [4.321, 4.824, 21.144], [5.756, 1.324, 22.675], [2.903, 3.07, 20.661], [2.948, 1.326, 22.624], [2.764, 2.662, 13.569], [8.153, 3.078, 20.664], [4.256, 9.936, 16.994], [5.436, 10.076, 20.856], [3.124, 2.949, 19.031], [2.332, 5.162, 14.247], [9.712, 7.887, 13.682], [2.203, 1.717, 16.876], [8.194, 1.489, 13.959], [2.061, 9.127, 10.584], [1.071, 8.654, 14.142], [9.931, 1.865, 13.433], [1.182, 9.802, 11.756], [0.653, 5.114, 16.169], [10.456, 8.932, 11.164], [0.158, 3.381, 14.058], [0.572, 7.454, 18.395], [3.561, 1.95, 16.104], [6.843, 8.275, 18.132], [4.078, 5.706, 15.028], [6.118, 3.181, 17.348]]}, "structure_after_r2SCAN": {"cell_angstrom": [10.5, 10.5, 28.0], "elements": "O O O Si O O Si Si O O O O O O Si O O Si Si O O O Si O O Si Si Si Si O O O Si Si O O O O O O O O O Si O Si O O O O O O Si Si Si O Si O Si O Si O O Si O Si Si O O O O O O O Hf O O O Hf O O O Hf O O O O Hf Hf Hf O Hf Hf Hf O Hf Hf O Hf O Hf Hf O O O Hf Hf O O O O O Hf O O O Hf O O O Hf Hf O Hf O Hf Hf O O O O O O O O O Hf O O O O O O O Be O Be Be O Be O Be O O Be O Ga O O Ga O", "tags": "00101011101100111000011000001111010101111000110011001100011111110000110021212221121112122211212111211121221221111212221222212111111222112222121211111111111111111", "positions_angstrom": [[1.993, 1.491, 8.918], [4.124, 2.274, 7.521], [9.772, 6.371, 14.213], [9.264, 4.665, 5.997], [0.197, 0.483, 14.075], [5.684, 2.677, 5.49], [4.722, 9.027, 9.276], [1.309, 9.975, 13.381], [7.912, 1.142, 10.076], [8.797, 4.752, 7.551], [7.706, 7.038, 10.109], [1.085, 5.701, 9.657], [2.145, 7.383, 7.981], [10.11, 0.345, 8.673], [7.008, 2.692, 13.437], [9.529, 7.836, 12.047], [5.515, 10.311, 13.126], [0.971, 0.713, 7.91], [4.201, 2.12, 5.915], [4.209, 0.537, 5.553], [8.827, 8.846, 6.006], [2.832, 10.277, 13.673], [8.636, 0.02, 9.232], [0.707, 1.694, 6.628], [6.186, 9.282, 5.986], [2.077, 8.446, 6.748], [9.853, 7.606, 6.316], [4.667, 9.713, 6.374], [5.558, 9.164, 12.005], [3.283, 9.08, 9.938], [8.436, 10.169, 16.601], [6.661, 4.942, 8.869], [0.854, 7.152, 8.946], [1.431, 3.703, 13.385], [7.365, 2.613, 7.62], [5.413, 2.559, 13.555], [4.688, 10.034, 7.962], [5.368, 7.505, 8.962], [3.065, 5.972, 11.33], [0.803, 8.293, 10.055], [4.486, 7.977, 12.201], [10.065, 7.369, 7.942], [2.804, 2.816, 5.342], [7.881, 3.848, 8.538], [5.693, 9.642, 10.455], [8.52, 2.359, 10.988], [1.689, 9.894, 7.353], [1.978, 3.761, 7.619], [8.777, 3.472, 9.809], [5.629, 5.867, 11.049], [3.549, 8.567, 6.073], [7.71, 10.076, 8.01], [4.465, 6.343, 12.051], [2.126, 4.85, 10.614], [2.926, 2.761, 8.488], [8.186, 3.61, 5.323], [1.425, 3.113, 6.234], [8.912, 9.33, 10.352], [4.999, 4.446, 17.838], [7.062, 8.524, 12.289], [6.297, 6.314, 9.662], [1.284, 4.175, 11.822], [7.308, 2.95, 11.861], [8.172, 8.105, 11.193], [9.304, 6.249, 5.58], [7.235, 2.443, 5.998], [7.643, 9.903, 6.399], [7.726, 0.898, 5.707], [9.739, 1.862, 11.865], [3.071, 3.73, 9.821], [0.268, 4.088, 5.663], [0.856, 7.983, 5.765], [7.76, 4.69, 22.574], [3.718, 4.117, 18.76], [1.216, 2.937, 22.198], [7.481, 4.002, 14.258], [7.758, 1.191, 22.57], [-0.256, 9.938, 20.813], [9.131, 8.187, 21.099], [3.472, 1.277, 18.892], [8.85, 1.214, 18.957], [-0.258, 2.939, 20.811], [4.674, 8.011, 16.91], [8.95, 8.021, 18.9], [8.861, 4.551, 19.001], [2.467, 9.945, 20.615], [0.835, 5.705, 18.539], [1.216, 9.938, 22.2], [1.217, 6.437, 22.194], [6.467, 6.438, 22.202], [8.146, 5.941, 16.649], [4.823, 1.192, 17.207], [3.883, 8.19, 21.096], [2.502, 9.809, 18.524], [2.511, 8.19, 22.566], [7.769, 9.902, 18.472], [7.572, 6.463, 18.428], [3.748, 8.245, 18.84], [6.463, 2.937, 22.199], [6.421, 0.838, 18.398], [7.67, 2.799, 18.435], [8.953, 4.747, 15.247], [0.068, 1.189, 22.626], [0.159, 7.886, 16.548], [2.511, 4.687, 22.565], [9.13, 1.188, 21.099], [-0.279, 9.74, 15.785], [5.319, 8.192, 22.627], [4.992, 2.937, 20.808], [3.036, 7.155, 15.704], [6.193, 5.044, 18.748], [8.892, 3.24, 16.866], [7.007, 9.973, 14.63], [2.469, 6.44, 20.61], [8.785, 8.956, 14.411], [4.995, 6.44, 20.812], [3.878, 1.187, 21.099], [0.07, 4.691, 22.624], [4.725, 5.47, 16.594], [7.718, 9.938, 20.615], [6.466, 9.938, 22.199], [9.128, 4.688, 21.099], [7.761, 8.188, 22.572], [3.991, 1.354, 14.151], [0.07, 8.185, 22.625], [0.096, 4.086, 17.859], [1.055, 6.678, 15.182], [5.698, 0.788, 15.513], [4.756, 5.69, 13.478], [1.22, 0.231, 16.849], [5.917, 8.548, 15.47], [7.717, 6.438, 20.616], [-0.255, 6.438, 20.805], [5.318, 4.688, 22.623], [0.969, 8.807, 18.907], [1.532, 2.707, 17.909], [3.882, 4.688, 21.094], [5.317, 1.188, 22.625], [2.464, 2.934, 20.612], [2.509, 1.19, 22.574], [2.54, 2.547, 13.475], [7.714, 2.942, 20.615], [3.927, 9.843, 16.949], [4.997, 9.939, 20.806], [2.736, 2.822, 18.981], [2.09, 5.04, 14.231], [9.496, 7.808, 13.64], [1.897, 1.639, 16.793], [7.982, 1.414, 13.92], [1.997, 9.137, 10.611], [0.841, 8.557, 14.141], [9.768, 1.79, 13.422], [1.076, 9.761, 11.782], [0.342, 5.01, 16.134], [10.385, 8.88, 11.163], [-0.046, 3.285, 14.002], [0.201, 7.343, 18.377], [3.263, 1.89, 16.04], [6.464, 8.152, 18.098], [3.806, 5.6, 14.959], [5.77, 3.069, 17.368]]}, "run_times": ["melt and quench of 2 cells with the learned potential PET-MAD, 64 runs (161 atoms): 1,880 to 5,848 s each on 4 vCPUs (AMD EPYC, Intel Xeon).", "r²SCAN relaxation, 127 runs (161 atoms): 128 to 845 s each on 16 vCPUs (AMD EPYC, Intel Xeon).", "HSE06 single point, 4 runs (161 atoms): 317 to 617 s each on 16 vCPUs (AMD EPYC)."]}